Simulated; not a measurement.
{"formula": "As2O5", "space_group": "P2_12_12_1", "property": "point defect", "of": {"defect": "interstitial As"}, "method": {"name": "DD-RSH-CAM supercell at one k-point, with the atoms held where r²SCAN left them after a search in PBEsol, and corrected for its size", "program": "VASP 6.6.1, with our DFT code for the band gap and the permittivities, and pydefect 0.10.1 for the correction"}, "notes": ["Charges from +3 to +1 were calculated, in a supercell of 84 atoms whose images lie 9.7 Å apart. There, at one mean-value k-point, away from Γ, VASP relaxed 15 defect structures with PBEsol, and then, with r²SCAN, the best at each charge that the defect held. A relaxation stops, often at its first step in the second functional, once it is predicted to gain under 4 meV more in the first or 8 meV in the second, and that gain is counted. One that runs out of steps may have up to 50 meV left. The size correction (after Kumagai and Oba) uses a static permittivity of 7.9 to 10.5 by axis.", "VASP then ran DD-RSH-CAM on four of the defect's structures and on the perfect cell, with the atoms held. Those are the states that were stable in r²SCAN or might become so, and the hybrid hasn't tested any other charge. The valence-band top is the perfect cell's highest level, moved by r²SCAN's step from its k-point to the true top, and the gap of 5.9 eV is DD-RSH-CAM's by our DFT code. DD-RSH-CAM's share of exact exchange falls from 100% at short range to 30% at long range, which is the inverse of the crystal's electronic permittivity, and is half way between at 0.3 Å.", "Each charge's spin was chosen at a k-point that splits degenerate levels, and in PBEsol unless another came close there, so a higher one may be the true one. Only its likeliest places were calculated, so a lower one may have been missed. Only the nearest neighbours are listed, so longer bonds may be left out.", "The remaining notes are on the crystal's structure and ground state.", "The gap in r²SCAN is typically 20 to 30% too narrow, by our tests."], "caution": "Some of these results are doubtful; see the notes after them.", "values": {"host_band_gap_eV": 5.91, "stable_charges": [3, 2, 1, 0], "further_charges_may_be_stable": true, "transition_levels": [{"charges": "+3/+2", "above_valence_band_eV": 3.62, "below_conduction_band_eV": 2.29}, {"charges": "+2/+1", "above_valence_band_eV": 4.74, "below_conduction_band_eV": 1.17}, {"charges": "+1/0", "above_valence_band_eV": 5.84, "below_conduction_band_eV": 0.07, "kind": "shallow donor"}]}, "structure": {"cell": {"a": 4.643, "b": 8.49, "c": 8.692}, "sites": [["As", "4a", 0.1156, 0.0326, 0.284], ["As", "4a", 0.1221, 0.6528, 0.902], ["O", "4a", 0.0492, 0.0049, 0.4748], ["O", "4a", 0.0965, 0.3161, 0.5408], ["O", "4a", 0.1392, 0.1088, 0.7538], ["O", "4a", 0.1755, 0.52, 0.3306], ["O", "4a", 0.2109, 0.2233, 0.2525]], "relaxed_in": "r²SCAN", "starting_structure": "a measured one from the Crystallography Open Database"}, "ground_state": {"method": "r²SCAN", "program": "our DFT code", "energy_above_hull_meV_per_atom": 0, "magnetic_order": "none"}, "notes_on_the_results": {"notes": ["As the Fermi level rises through the gap, the defect's charge goes from +3 to +2, then +1, then 0. (+3/+2) lies 3.62 eV above the valence-band top and 2.29 eV below the conduction-band bottom. (+2/+1) lies 4.74 eV above the valence-band top and 1.17 eV below the conduction-band bottom. (+1/0) is shallow: no supercell had that charge, and a hydrogen-like model with a calculated band mass of 0.41 free-electron masses binds it by roughly 0.071 eV. No negative state was found to be stable in the gap.", "Counting from the valence-band top, the study from r²SCAN's energies, in HSE06's gap of 3.8 eV, has (+3/+2) at 1.91 eV; (+2/+1) unsettled at 3.03 eV; (+1/0) shallow, about 0.071 eV from the conduction-band bottom by a hydrogen-like model. That puts (+3/+2) 1.85 eV below HSE06's conduction-band bottom. That study's energy at a charge of +2 isn't plain r²SCAN's, whose self-interaction tends to spread a carrier. The trapped electron's energy is taken from its orbital, as calculated in the same structure without that carrier. Not all of that study's levels are settled.", "At a charge of +3, it has 4 O at 1.87 to 2.14 Å. At a charge of +2, with one unpaired electron and 54% of the atoms' spin on one As and one O, it has 3 O at 1.81 to 1.93 Å. At a charge of +1, it has 3 O at 1.82 to 2.04 Å, and one O atom has moved 1.0 Å off its site.", "At a charge of +1, DD-RSH-CAM leaves a force of 1.5 eV/Å, net of any in the perfect cell, on an atom, so that state might gain up to some tenths of an eV by relaxing. With self-interaction taken out, the study in r²SCAN traps an electron 1.85 eV from the conduction-band bottom, at a charge of +2. Methods can differ by half an eV or more on such a carrier, even on one structure.", "No run was made at a charge of 0, so a deeper state there isn't ruled out. No run was made at a negative charge, since the search stops where PBEsol shows no level of the defect's own for more electrons, so such a state isn't ruled out. The search stops at a charge of +3, though the defect has more electrons to lose. So a level may be missing where the Fermi level is low.", "A shallow level's depth isn't the hybrid's own, since the model takes its mass and permittivity from the study in r²SCAN. In our tests on nine oxides of Zn, Cd or main-group metals, DD-RSH-CAM's gap was always wider than the measured one, by 0.7 eV on average. So this gap may be too wide, and levels may lie nearer one edge or both than is given."], "on_the_method": {"known_error": "This sort of defect wasn't checked systematically, but donors' levels deeper than 0.1 eV were 0.4 eV from measured ones on average, and anion vacancies' 0.2 eV."}}, "run_times": {"this_property": ["Our DFT code, r²SCAN DFPT permittivity and Born charges with their ground state (28 atoms, 54 k-points, further k-points of its own for the field's response): 74 s on 16 vCPUs (AMD EPYC).", "Our DFT code, RPA@r²SCAN dielectric matrix at one q-point with its ground state (28 atoms, 2 k-points, 1,429 empty bands, 150 eV screening cutoff): 36 s on 16 vCPUs (AMD EPYC).", "Our DFT code, DD-RSH-CAM single point (28 atoms, 45 k-points): 5.6 min on 16 vCPUs (AMD EPYC).", "Our DFT code, r²SCAN single point (28 atoms, 45 k-points): 20 s on 4 vCPUs (Intel Xeon).", "Our DFT code, HSE06 single point (28 atoms, 45 k-points): 86 s on 16 vCPUs (AMD EPYC).", "Our DFT code, r²SCAN single point with band energies (28 atoms, 72 k-points, bands at 4 k-points): 37 s on 4 vCPUs (Intel Xeon).", "Our DFT code, r²SCAN DFPT Γ-point phonons, permittivity and Born charges with their ground state (28 atoms, 54 k-points, further k-points of its own for the field's response): 2.8 min on 16 vCPUs (AMD EPYC).", "pydefect, finite-size charge corrections, 30 runs: 2 to 5 s each on 4 vCPUs (AMD EPYC), summing to 75 s.", "Its runs, timed or not, include those on the perfect crystal, and the semilocal search for the defect's structures."]}}